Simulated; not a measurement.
{"formula": "Eu2W3O12", "space_group": "C2/c", "property": "a calculation that gave no result", "of": "the electronic and static permittivities, Born charges and optical vibrations at Γ", "method": {"name": "the dielectric response, starting from the crystal as relaxed in r²SCAN+rVV10", "program": "our DFT code", "in_general": "Perturbation theory gives the electronic permittivity and, except in most magnets, the Born charges. Where it can't take the ground state's functional, another stands in. Harmonic vibrations give the ions' part. Against measurements, r²SCAN's electronic permittivity was typically 5% off (HSE06's 2%), at worst 31% high or 66% low, and the top frequency 3%. Across 120 crystals, r²SCAN's static permittivity was typically 4% off below 20, and 21% above. Our DFT code gives the electrons' response and force constants. A repeat uses VASP. Our own scripts take slopes where runs give only forces or Berry phases, impose symmetry and sum rules, find the modes, and apply Gonze and Lee's formulas."}, "notes": ["Its times may leave out other runs that it had begun."], "structure": {"cell": {"a": 7.625, "b": 11.312, "c": 11.439, "beta": 109.3}, "sites": [["Eu", "8f", 0.1652, 0.1237, 0.0933], ["W", "4e", 0, 0.8684, 0.25], ["W", "8f", 0.1468, 0.3916, 0.5558], ["O", "8f", 0.0552, 0.2833, 0.4427], ["O", "8f", 0.0544, 0.4649, 0.9177], ["O", "8f", 0.1244, 0.2108, 0.8906], ["O", "8f", 0.1365, 0.0439, 0.4546], ["O", "8f", 0.1711, 0.0415, 0.7231], ["O", "8f", 0.2274, 0.3136, 0.6992]], "relaxed_in": "r²SCAN+rVV10", "starting_structure": "a measured one from the Crystallography Open Database"}, "notes_on_the_results": {"notes": ["The electrons did not reach self-consistency."]}, "run_times": {"this_calculation": ["Our DFT code, r²SCAN+rVV10 single point with Berry-phase polarisation, 26 runs (34 atoms, 144 k-points, spin-polarised): 5.6 to 32 min each on 16 vCPUs, summing to 8.3 h.", "Our DFT code, r²SCAN+rVV10 single point with Berry-phase polarisation, with its SCF unconverged, 33 runs (34 atoms, 144 k-points, spin-polarised): 12 to 36 min each on 16 vCPUs, summing to 11 h.", "Together these used 310 vCPU-hours."]}}